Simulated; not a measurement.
{"material": "amorphous Si₀.₇Ti₀.₃O₂ on SiGe₃", "family": "amorphous insulators on silicon, germanium and other cubic channels", "design": {"channel": "SiGe3", "host": "Si", "guest": "Ti", "share": 0.3, "nitrogen": 0}, "what": "one periodic stack of amorphous Si₀.₇Ti₀.₃O₂ and SiGe₃(001), with two interfaces", "formula": "Ti13Ge64O104Si55", "method": "A stack is periodic, with two abrupt interfaces on SiGe₃(001), and has no native oxide, interlayer, hydrogen or fixed charge. The insulator has just enough extra anions to take the electrons of the faces' cut bonds. The channel is an unstrained, ordered cell of eight atoms, and not a random alloy. The insulator was melted and quenched between the faces by the learned potential PET-MAD, with every mass set to 25 u, under restraints that keep the channel whole, its back bonds free of anions, the anions apart and the film unpolarised. Then r²SCAN relaxed it for up to about eight steps at one k-point, with the channel's inner planes held, and lined up the two sides by the potentials at their atoms. The insulator's edges are medians over 6 cells of the glass alone, which PET-MAD quenched and r²SCAN relaxed. They are from PBE0 with 1/ε∞ of exact exchange, in one snapshot of PET-MAD's zero-point and 300 K vibrations. The channel's edges are HSE06's at r²SCAN's lattice, with the valence edge raised as spin–orbit coupling raises r²SCAN's. The code is our DFT code, but for the channel's lattice and spin–orbit shift and the glass's ε∞, which are VASP's.", "check_against_measurements": {"summary": "This method failed its check, against internal photoemission from one group on 12 channels and photoemission from seven groups on silicon. Between channels, a change in the insulator's conduction edge over the channel's valence edge was 0.68 eV off (root mean square), where 0.5 was allowed and predicting no change gives 0.70. A change of insulator was 0.69 eV off for electrons, against 0.64, and 0.87 for holes, against 0.92. Without silica, both were about twice as far off as predicting no change. Against internal photoemission, the conduction edges of insulators other than silica lay 0.5 eV too low on silicon, on average, and 0.5 eV too high on germanium. Barriers for holes were 0.7 eV too high on average, and Al₂O₃'s and HfO₂'s on silicon 0.9 to 2.3 eV too high. Nine of the alloy channels weren't compared, SiGe among them. The channel's gap, which the barrier for electrons subtracts, is unchecked, as are the density, the permittivity and the bonds.", "properties": {}}, "caveats": ["The potential feels no long-range field, and it sets where the ions near the interface end up, and so the interface's dipole. Melting eight pairs again in r²SCAN moved their mean barriers by up to 0.7 eV, and the standard errors leave that out.", "A stack has a gap if r²SCAN gives it over 0.3 eV at its one k-point. The others are averaged in, and the mean is unsound if they are the majority.", "By our own rule, a cell is partly crystallised if its cations' strongest Bragg peak is over half a perfect crystal's. Glassy ones have 0.15 to 0.4 of it, and some lie between.", "The hybrid's gaps of these glasses can miss those of real films by about 2 eV either way. Silica's is 9.9 eV against a measured 8.9 (Afanas'ev and Stesmans, 2000)."], "this_stack": {"electron_barrier_ev": 2.773, "hole_barrier_ev": 3.622, "r2scan_gap_at_one_k_point_ev": 0.305}, "mean_of_all_stacks": {"electron_barrier_ev": 1.945, "hole_barrier_ev": 4.45, "percent_with_a_gap": 100.0}, "partly_crystallised": false, "strongest_bragg_peak_of_the_cations": 0.182, "mean_atom_of_the_channel_faces": {"bonds_to_insulator_anions": 2.0, "bonds_to_insulator_cations": 0.0, "bonds_along_the_face": 0.125, "share_with_under_four_bonds": 0.0}, "largest_force_left_ev_angstrom": 0.074, "quench_ps": 13.8, "structure_from_learned_potential": {"lattice_angstrom": [[11.229, 0.0, 0.0], [0.0, 11.229, 0.0], [0.0, 0.0, 34.146]], "sites_fractional": [["Ge", 0.9943, 0.988, 0.4096], ["Ge", 0.2737, 0.2862, 0.4098], ["Ge", 0.9977, 0.4885, 0.4072], ["Ge", 0.3072, 0.82, 0.4089], ["Ge", 0.4704, 0.9809, 0.4047], ["Ge", 0.7912, 0.2697, 0.4137], ["Ge", 0.494, 0.4849, 0.3977], ["Ge", 0.7667, 0.7892, 0.4095], ["Ge", 0.3663, 0.1303, 0.3681], ["Ge", 0.3714, 0.6395, 0.3694], ["Ge", 0.8792, 0.1238, 0.3685], ["Ge", 0.8712, 0.6301, 0.3717], ["Si", 0.1319, 0.382, 0.3659], ["Si", 0.1339, 0.8788, 0.3693], ["Si", 0.6406, 0.3658, 0.3675], ["Si", 0.6276, 0.8894, 0.3666], ["Si", 0.2469, 0.0025, 0.3281], ["Si", 0.2524, 0.5079, 0.3284], ["Si", 0.752, 0.0068, 0.3277], ["Si", 0.7525, 0.5015, 0.3295], ["Ge", 0.0054, 0.2518, 0.3289], ["Ge", 0.0055, 0.7502, 0.3305], ["Ge", 0.5047, 0.2488, 0.3289], ["Ge", 0.5066, 0.7547, 0.3285], ["Ge", 0.1264, 0.1236, 0.2878], ["Ge", 0.3736, 0.3764, 0.2878], ["Ge", 0.1264, 0.6236, 0.2878], ["Ge", 0.3736, 0.8764, 0.2878], ["Ge", 0.6264, 0.1236, 0.2878], ["Ge", 0.8736, 0.3764, 0.2878], ["Ge", 0.6264, 0.6236, 0.2878], ["Ge", 0.8736, 0.8764, 0.2878], ["Ge", 0.0014, 0.9986, 0.2457], ["Ge", 0.2486, 0.2514, 0.2457], ["Ge", 0.0014, 0.4986, 0.2457], ["Ge", 0.2486, 0.7514, 0.2457], ["Ge", 0.5014, 0.9986, 0.2457], ["Ge", 0.7486, 0.2514, 0.2457], ["Ge", 0.5014, 0.4986, 0.2457], ["Ge", 0.7486, 0.7514, 0.2457], ["Ge", 0.3736, 0.1236, 0.2046], ["Ge", 0.3736, 0.6236, 0.2046], ["Ge", 0.8736, 0.1236, 0.2046], ["Ge", 0.8736, 0.6236, 0.2046], ["Si", 0.1264, 0.3764, 0.2046], ["Si", 0.1264, 0.8764, 0.2046], ["Si", 0.6264, 0.3764, 0.2046], ["Si", 0.6264, 0.8764, 0.2046], ["Si", 0.2486, 0.9986, 0.1644], ["Si", 0.2486, 0.4986, 0.1644], ["Si", 0.7486, 0.9986, 0.1644], ["Si", 0.7486, 0.4986, 0.1644], ["Ge", 0.0014, 0.2514, 0.1644], ["Ge", 0.0014, 0.7514, 0.1644], ["Ge", 0.5014, 0.2514, 0.1644], ["Ge", 0.5014, 0.7514, 0.1644], ["Ge", 0.1264, 0.1236, 0.1233], ["Ge", 0.3736, 0.3764, 0.1233], ["Ge", 0.1264, 0.6236, 0.1233], ["Ge", 0.3736, 0.8764, 0.1233], ["Ge", 0.6264, 0.1236, 0.1233], ["Ge", 0.8736, 0.3764, 0.1233], ["Ge", 0.6264, 0.6236, 0.1233], ["Ge", 0.8736, 0.8764, 0.1233], ["Ge", 0.9964, 0.0013, 0.079], ["Ge", 0.2529, 0.2504, 0.0801], ["Ge", 0.9955, 0.504, 0.0817], ["Ge", 0.244, 0.7577, 0.0803], ["Ge", 0.4985, 0.9972, 0.0782], ["Ge", 0.7497, 0.2513, 0.0817], ["Ge", 0.4915, 0.5044, 0.0809], ["Ge", 0.7492, 0.7569, 0.0796], ["Ge", 0.3637, 0.1168, 0.0343], ["Ge", 0.3625, 0.628, 0.0362], ["Ge", 0.8484, 0.1128, 0.0366], ["Ge", 0.8736, 0.6288, 0.0382], ["Si", 0.1242, 0.3822, 0.0433], ["Si", 0.1397, 0.8943, 0.039], ["Si", 0.6248, 0.3833, 0.0448], ["Si", 0.6432, 0.8957, 0.0361], ["Si", 0.2136, 0.0785, 0.9809], ["Si", 0.2067, 0.5232, 0.9992], ["Si", 0.7023, 0.0307, 0.9771], ["Si", 0.7197, 0.5218, 0.0036], ["Ge", 0.9941, 0.2532, 0.0059], ["Ge", 0.0201, 0.7529, 0.0008], ["Ge", 0.5252, 0.239, 0.0043], ["Ge", 0.5266, 0.7401, 0.0026], ["O", 0.7547, 0.4473, 0.964], ["O", 0.5282, 0.2093, 0.8106], ["Si", 0.6243, 0.313, 0.8013], ["O", 0.8094, 0.9981, 0.948], ["Si", 0.2659, 0.6992, 0.8738], ["O", 0.2429, 0.8657, 0.7495], ["O", 0.09, 0.4202, 0.5086], ["O", 0.2761, 0.7835, 0.9121], ["O", 0.6776, 0.7578, 0.4505], ["O", 0.8265, 0.7495, 0.6218], ["O", 0.908, 0.5271, 0.9123], ["O", 0.1862, 0.1448, 0.5332], ["Si", 0.8681, 0.5704, 0.7238], ["O", 0.7376, 0.503, 0.7288], ["O", 0.1763, 0.8021, 0.674], ["O", 0.6565, 0.3692, 0.5966], ["O", 0.8615, 0.6172, 0.8423], ["O", 0.896, 0.9347, 0.578], ["Si", 0.3893, 0.7921, 0.4948], ["O", 0.9759, 0.3626, 0.9625], ["Si", 0.8174, 0.6759, 0.8009], ["O", 0.8691, 0.0754, 0.7711], ["O", 0.0298, 0.1286, 0.5956], ["O", 0.5282, 0.4984, 0.6506], ["O", 0.6639, 0.0194, 0.813], ["O", 0.9601, 0.2969, 0.7609], ["Si", 0.9431, 0.2184, 0.6187], ["Si", 0.7487, 0.1853, 0.673], ["O", 0.0243, 0.8466, 0.8841], ["O", 0.4437, 0.3202, 0.9665], ["Ti", 0.0052, 0.3255, 0.7079], ["Ti", 0.1919, 0.2943, 0.5079], ["O", 0.8232, 0.1512, 0.6347], ["O", 0.8393, 0.9724, 0.8677], ["O", 0.8816, 0.8834, 0.4264], ["O", 0.9924, 0.7182, 0.566], ["O", 0.1169, 0.3678, 0.8995], ["Si", 0.7633, 0.6664, 0.6533], ["O", 0.98, 0.8581, 0.7412], ["Si", 0.5069, 0.6322, 0.6702], ["O", 0.1717, 0.595, 0.8879], ["O", 0.3944, 0.3841, 0.4198], ["O", 0.8987, 0.3788, 0.4261], ["Si", 0.4807, 0.3784, 0.9252], ["Si", 0.703, 0.2779, 0.8822], ["O", 0.0011, 0.2881, 0.6551], ["O", 0.3752, 0.3412, 0.8944], ["Si", 0.3276, 0.161, 0.548], ["O", 0.5832, 0.9715, 0.9572], ["O", 0.7585, 0.2019, 0.4579], ["Si", 0.2034, 0.1438, 0.7018], ["Si", 0.766, 0.1628, 0.5046], ["O", 0.9011, 0.6207, 0.7669], ["Ti", 0.1194, 0.8832, 0.7155], ["O", 0.506, 0.6126, 0.7179], ["O", 0.435, 0.987, 0.7981], ["Si", 0.5355, 0.9097, 0.9184], ["Ti", 0.2499, 0.3123, 0.9252], ["O", 0.2601, 0.169, 0.9457], ["O", 0.4214, 0.1002, 0.5181], ["O", 0.4645, 0.6762, 0.4786], ["Si", 0.7056, 0.0097, 0.8587], ["O", 0.4793, 0.917, 0.7108], ["O", 0.6291, 0.6254, 0.9888], ["O", 0.2055, 0.9829, 0.8762], ["O", 0.2187, 0.7429, 0.6019], ["O", 0.5955, 0.551, 0.4299], ["O", 0.697, 0.3469, 0.8409], ["Si", 0.5445, 0.0432, 0.6998], ["O", 0.2031, 0.7752, 0.8395], ["O", 0.0809, 0.1305, 0.9874], ["Ti", 0.9999, 0.0321, 0.5533], ["O", 0.1058, 0.6123, 0.977], ["Ti", 0.6075, 0.5522, 0.7544], ["Si", 0.8119, 0.6209, 0.8863], ["Si", 0.1194, 0.8908, 0.852], ["Si", 0.7721, 0.3613, 0.5678], ["Si", 0.5992, 0.644, 0.4665], ["O", 0.8419, 0.6778, 0.6933], ["O", 0.9705, 0.4839, 0.7073], ["O", 0.4738, 0.5219, 0.9295], ["Si", 0.275, 0.9281, 0.9137], ["O", 0.5497, 0.0993, 0.7447], ["O", 0.3288, 0.3049, 0.5365], ["O", 0.2297, 0.4519, 0.9564], ["O", 0.7574, 0.5235, 0.6431], ["O", 0.6782, 0.6483, 0.7907], ["O", 0.0636, 0.9502, 0.8137], ["O", 0.6735, 0.5783, 0.8853], ["Si", 0.5232, 0.0322, 0.4937], ["O", 0.514, 0.064, 0.4464], ["O", 0.2897, 0.8145, 0.4594], ["O", 0.0976, 0.543, 0.4425], ["O", 0.6152, 0.9146, 0.8796], ["O", 0.3092, 0.0989, 0.7309], ["O", 0.8927, 0.1055, 0.5172], ["O", 0.6712, 0.5788, 0.5001], ["Si", 0.0664, 0.5537, 0.4906], ["Si", 0.5466, 0.0771, 0.7924], ["O", 0.2258, 0.2666, 0.4573], ["Si", 0.8616, 0.4023, 0.937], ["O", 0.8456, 0.215, 0.708], ["O", 0.68, 0.0649, 0.6856], ["O", 0.655, 0.0687, 0.5083], ["Si", 0.6502, 0.4247, 0.6405], ["O", 0.8281, 0.3073, 0.9039], ["O", 0.4102, 0.9722, 0.9093], ["Ti", 0.1569, 0.7629, 0.5523], ["O", 0.7367, 0.2821, 0.5298], ["O", 0.6791, 0.1392, 0.8782], ["O", 0.893, 0.3106, 0.5865], ["O", 0.8098, 0.496, 0.5578], ["O", 0.7229, 0.2612, 0.7715], ["Ti", 0.8089, 0.6159, 0.5249], ["O", 0.495, 0.8919, 0.4954], ["O", 0.8302, 0.818, 0.8032], ["O", 0.4716, 0.0976, 0.6624], ["O", 0.3992, 0.651, 0.8635], ["O", 0.2187, 0.9549, 0.9563], ["O", 0.3187, 0.7876, 0.5343], ["O", 0.9683, 0.8198, 0.9589], ["O", 0.3617, 0.1212, 0.5917], ["O", 0.3348, 0.9253, 0.6341], ["O", 0.5237, 0.7674, 0.9298], ["O", 0.6049, 0.3339, 0.9104], ["Ti", 0.0942, 0.5101, 0.9229], ["O", 0.6548, 0.169, 0.9815], ["O", 0.1579, 0.2747, 0.7136], ["Ti", 0.3702, 0.9612, 0.7495], ["O", 0.101, 0.0406, 0.7051], ["O", 0.0817, 0.0683, 0.439], ["O", 0.5559, 0.4244, 0.7821], ["Si", 0.2818, 0.7906, 0.6409], ["Si", 0.8485, 0.2099, 0.757], ["O", 0.6695, 0.3066, 0.6684], ["Ti", 0.929, 0.9316, 0.7847], ["O", 0.9273, 0.5922, 0.4891], ["Si", 0.3537, 0.0679, 0.6359], ["O", 0.7752, 0.7588, 0.5466], ["O", 0.105, 0.9155, 0.5416], ["O", 0.6256, 0.7094, 0.6591], ["O", 0.3883, 0.699, 0.6549], ["Si", 0.8762, 0.7922, 0.5795], ["O", 0.247, 0.1407, 0.6567], ["O", 0.8075, 0.7483, 0.9066], ["Ti", 0.8938, 0.8833, 0.9145], ["Ti", 0.5256, 0.6356, 0.8981], ["O", 0.1491, 0.6485, 0.5116]]}, "structure_after_r2scan": {"lattice_angstrom": [[11.229, 0.0, 0.0], [0.0, 11.229, 0.0], [0.0, 0.0, 34.146]], "sites_fractional": [["Ge", 0.9906, 0.9791, 0.4142], ["Ge", 0.2745, 0.282, 0.4117], ["Ge", 0.9942, 0.4781, 0.4092], ["Ge", 0.3051, 0.8161, 0.4096], ["Ge", 0.4688, 0.9754, 0.4059], ["Ge", 0.7898, 0.2593, 0.416], ["Ge", 0.4922, 0.4764, 0.4003], ["Ge", 0.7638, 0.7792, 0.4117], ["Ge", 0.3671, 0.127, 0.3694], ["Ge", 0.3713, 0.6341, 0.3705], ["Ge", 0.881, 0.1192, 0.3688], ["Ge", 0.8711, 0.6236, 0.3736], ["Si", 0.1319, 0.3774, 0.3678], ["Si", 0.1318, 0.8763, 0.3696], ["Si", 0.639, 0.3596, 0.3679], ["Si", 0.6271, 0.8833, 0.3688], ["Si", 0.2452, 0.002, 0.3287], ["Si", 0.2504, 0.5051, 0.3294], ["Si", 0.7499, 0.0025, 0.3291], ["Si", 0.7512, 0.4983, 0.3304], ["Ge", 0.0052, 0.2504, 0.3293], ["Ge", 0.0019, 0.7481, 0.3314], ["Ge", 0.5025, 0.2461, 0.3293], ["Ge", 0.5045, 0.7522, 0.3292], ["Ge", 0.1264, 0.1236, 0.2878], ["Ge", 0.3736, 0.3764, 0.2878], ["Ge", 0.1264, 0.6236, 0.2878], ["Ge", 0.3736, 0.8764, 0.2878], ["Ge", 0.6264, 0.1236, 0.2878], ["Ge", 0.8736, 0.3764, 0.2878], ["Ge", 0.6264, 0.6236, 0.2878], ["Ge", 0.8736, 0.8764, 0.2878], ["Ge", 0.0014, 0.9986, 0.2457], ["Ge", 0.2486, 0.2514, 0.2457], ["Ge", 0.0014, 0.4986, 0.2457], ["Ge", 0.2486, 0.7514, 0.2457], ["Ge", 0.5014, 0.9986, 0.2457], ["Ge", 0.7486, 0.2514, 0.2457], ["Ge", 0.5014, 0.4986, 0.2457], ["Ge", 0.7486, 0.7514, 0.2457], ["Ge", 0.3736, 0.1236, 0.2046], ["Ge", 0.3736, 0.6236, 0.2046], ["Ge", 0.8736, 0.1236, 0.2046], ["Ge", 0.8736, 0.6236, 0.2046], ["Si", 0.1264, 0.3764, 0.2046], ["Si", 0.1264, 0.8764, 0.2046], ["Si", 0.6264, 0.3764, 0.2046], ["Si", 0.6264, 0.8764, 0.2046], ["Si", 0.2486, 0.9986, 0.1644], ["Si", 0.2486, 0.4986, 0.1644], ["Si", 0.7486, 0.9986, 0.1644], ["Si", 0.7486, 0.4986, 0.1644], ["Ge", 0.0014, 0.2514, 0.1644], ["Ge", 0.0014, 0.7514, 0.1644], ["Ge", 0.5014, 0.2514, 0.1644], ["Ge", 0.5014, 0.7514, 0.1644], ["Ge", 0.1264, 0.1236, 0.1233], ["Ge", 0.3736, 0.3764, 0.1233], ["Ge", 0.1264, 0.6236, 0.1233], ["Ge", 0.3736, 0.8764, 0.1233], ["Ge", 0.6264, 0.1236, 0.1233], ["Ge", 0.8736, 0.3764, 0.1233], ["Ge", 0.6264, 0.6236, 0.1233], ["Ge", 0.8736, 0.8764, 0.1233], ["Ge", 0.9961, 0.0013, 0.0803], ["Ge", 0.2554, 0.2476, 0.0816], ["Ge", 0.9958, 0.5032, 0.0831], ["Ge", 0.2462, 0.7562, 0.0803], ["Ge", 0.4983, 0.995, 0.0796], ["Ge", 0.7518, 0.2489, 0.0828], ["Ge", 0.4903, 0.5055, 0.0816], ["Ge", 0.7502, 0.7539, 0.08], ["Ge", 0.3668, 0.114, 0.0365], ["Ge", 0.3613, 0.6237, 0.0349], ["Ge", 0.8486, 0.1094, 0.0373], ["Ge", 0.8736, 0.6229, 0.0386], ["Si", 0.1244, 0.378, 0.0464], ["Si", 0.1375, 0.8936, 0.0399], ["Si", 0.6241, 0.3803, 0.0476], ["Si", 0.6368, 0.8879, 0.0372], ["Si", 0.2095, 0.0592, 0.9889], ["Si", 0.2047, 0.5131, 0.0018], ["Si", 0.6909, 0.0191, 0.9828], ["Si", 0.7186, 0.5137, 0.0062], ["Ge", 0.9955, 0.2491, 0.0103], ["Ge", 0.023, 0.7445, 0.0035], ["Ge", 0.5262, 0.2359, 0.0083], ["Ge", 0.5272, 0.7327, 0.0011], ["O", 0.7505, 0.4336, 0.9675], ["O", 0.5279, 0.1833, 0.8133], ["Si", 0.6268, 0.285, 0.8042], ["O", 0.7911, 0.9729, 0.953], ["Si", 0.2606, 0.6834, 0.8793], ["O", 0.2414, 0.8366, 0.7515], ["O", 0.0799, 0.394, 0.5112], ["O", 0.2615, 0.7674, 0.9179], ["O", 0.6844, 0.7401, 0.4543], ["O", 0.8337, 0.7215, 0.6261], ["O", 0.9003, 0.5074, 0.9144], ["O", 0.1875, 0.121, 0.5346], ["Si", 0.8721, 0.5378, 0.7279], ["O", 0.7424, 0.4694, 0.7329], ["O", 0.1888, 0.7817, 0.6738], ["O", 0.6578, 0.3434, 0.5976], ["O", 0.853, 0.6013, 0.846], ["O", 0.9016, 0.9079, 0.5823], ["Si", 0.3842, 0.7796, 0.4933], ["O", 0.9724, 0.356, 0.9663], ["Si", 0.8144, 0.6522, 0.8028], ["O", 0.8575, 0.0382, 0.7695], ["O", 0.0318, 0.1038, 0.5969], ["O", 0.5321, 0.4712, 0.6525], ["O", 0.6557, 0.9929, 0.819], ["O", 0.9661, 0.2527, 0.7628], ["Si", 0.9441, 0.192, 0.6199], ["Si", 0.7486, 0.1584, 0.6737], ["O", 0.0093, 0.8195, 0.8857], ["O", 0.4427, 0.3133, 0.9703], ["Ti", 0.0085, 0.2926, 0.71], ["Ti", 0.1863, 0.2715, 0.5091], ["O", 0.8253, 0.1229, 0.6362], ["O", 0.8277, 0.9525, 0.8738], ["O", 0.8764, 0.8762, 0.4287], ["O", 0.0089, 0.6962, 0.5746], ["O", 0.1134, 0.3461, 0.9047], ["Si", 0.7703, 0.6353, 0.6565], ["O", 0.9848, 0.817, 0.7414], ["Si", 0.5128, 0.604, 0.6725], ["O", 0.1744, 0.5718, 0.892], ["O", 0.3923, 0.3807, 0.4245], ["O", 0.8933, 0.3706, 0.4287], ["Si", 0.4786, 0.3682, 0.9285], ["Si", 0.6976, 0.2557, 0.8868], ["O", 0.0025, 0.2578, 0.6573], ["O", 0.3721, 0.3294, 0.8988], ["Si", 0.3267, 0.1433, 0.55], ["O", 0.5611, 0.9798, 0.9621], ["O", 0.7677, 0.1805, 0.4591], ["Si", 0.2047, 0.1114, 0.7044], ["Si", 0.7687, 0.1379, 0.5055], ["O", 0.9019, 0.5902, 0.7713], ["Ti", 0.1226, 0.8519, 0.7158], ["O", 0.5075, 0.5818, 0.7201], ["O", 0.4323, 0.961, 0.8002], ["Si", 0.5211, 0.904, 0.9252], ["Ti", 0.2488, 0.2918, 0.9299], ["O", 0.2629, 0.155, 0.9539], ["O", 0.4258, 0.0859, 0.5215], ["O", 0.4567, 0.6681, 0.4731], ["Si", 0.6939, 0.9883, 0.8648], ["O", 0.4821, 0.8915, 0.7131], ["O", 0.6306, 0.617, 0.9897], ["O", 0.1853, 0.9636, 0.8806], ["O", 0.2351, 0.7127, 0.6025], ["O", 0.5996, 0.5358, 0.432], ["O", 0.697, 0.3184, 0.8446], ["Si", 0.5447, 0.0187, 0.702], ["O", 0.1977, 0.7561, 0.8443], ["O", 0.081, 0.1245, 0.9933], ["Ti", 0.0008, 0.0042, 0.555], ["O", 0.1041, 0.6014, 0.9801], ["Ti", 0.6101, 0.5222, 0.7564], ["Si", 0.8046, 0.604, 0.8898], ["Si", 0.1061, 0.8677, 0.855], ["Si", 0.7734, 0.3365, 0.5687], ["Si", 0.5943, 0.6318, 0.4673], ["O", 0.8474, 0.6438, 0.697], ["O", 0.9768, 0.4513, 0.7133], ["O", 0.4717, 0.5126, 0.9339], ["Si", 0.2598, 0.9124, 0.9173], ["O", 0.5538, 0.0727, 0.7475], ["O", 0.321, 0.287, 0.5388], ["O", 0.2246, 0.4339, 0.9605], ["O", 0.7623, 0.4929, 0.6458], ["O", 0.6763, 0.6241, 0.792], ["O", 0.0554, 0.9248, 0.8155], ["O", 0.6642, 0.565, 0.8893], ["Si", 0.5214, 0.0178, 0.4947], ["O", 0.507, 0.0572, 0.4484], ["O", 0.2807, 0.8098, 0.46], ["O", 0.0937, 0.523, 0.446], ["O", 0.6058, 0.8925, 0.8876], ["O", 0.3123, 0.0687, 0.7334], ["O", 0.8917, 0.0777, 0.5198], ["O", 0.6479, 0.5692, 0.5052], ["Si", 0.0602, 0.529, 0.4935], ["Si", 0.5439, 0.051, 0.7949], ["O", 0.2251, 0.2489, 0.4585], ["Si", 0.8559, 0.3859, 0.9403], ["O", 0.8427, 0.1905, 0.7095], ["O", 0.6799, 0.0391, 0.6875], ["O", 0.6557, 0.0467, 0.5085], ["Si", 0.6528, 0.3974, 0.6415], ["O", 0.822, 0.2833, 0.9098], ["O", 0.3955, 0.9548, 0.9113], ["Ti", 0.1626, 0.7369, 0.5543], ["O", 0.739, 0.2558, 0.5313], ["O", 0.6661, 0.1174, 0.8849], ["O", 0.8925, 0.2885, 0.5894], ["O", 0.8075, 0.4717, 0.5582], ["O", 0.7282, 0.2326, 0.7758], ["Ti", 0.7958, 0.5916, 0.5252], ["O", 0.4907, 0.8782, 0.4952], ["O", 0.8301, 0.7945, 0.8046], ["O", 0.4702, 0.0757, 0.6655], ["O", 0.4, 0.6469, 0.8714], ["O", 0.2106, 0.9436, 0.9601], ["O", 0.3216, 0.7651, 0.5339], ["O", 0.9707, 0.8139, 0.962], ["O", 0.3601, 0.1055, 0.5943], ["O", 0.3493, 0.8994, 0.6334], ["O", 0.5126, 0.7627, 0.9428], ["O", 0.6024, 0.3235, 0.9135], ["Ti", 0.0896, 0.4885, 0.9258], ["O", 0.6552, 0.1622, 0.9872], ["O", 0.1623, 0.2437, 0.7159], ["Ti", 0.3704, 0.9297, 0.7514], ["O", 0.1, 0.0117, 0.7106], ["O", 0.0643, 0.0561, 0.4479], ["O", 0.5591, 0.3977, 0.7858], ["Si", 0.2946, 0.7657, 0.6408], ["Si", 0.8475, 0.1762, 0.7578], ["O", 0.6692, 0.279, 0.6694], ["Ti", 0.9301, 0.8998, 0.7823], ["O", 0.9213, 0.5707, 0.492], ["Si", 0.3568, 0.0426, 0.6371], ["O", 0.7881, 0.7296, 0.5511], ["O", 0.1081, 0.8897, 0.5439], ["O", 0.6338, 0.6793, 0.6635], ["O", 0.3975, 0.6753, 0.6575], ["Si", 0.8876, 0.7643, 0.5841], ["O", 0.244, 0.101, 0.6592], ["O", 0.8004, 0.7255, 0.914], ["Ti", 0.8846, 0.8647, 0.9187], ["Ti", 0.5246, 0.6312, 0.9054], ["O", 0.1455, 0.6207, 0.515]]}, "definitions": "The barrier for holes is the channel's valence edge less the insulator's, and that for electrons is the insulator's conduction edge less the channel's. By our own rule, the glass's valence edge passes over one filled level for every 20 anions, which in oxides usually puts it 0.2 to 0.7 eV under the highest, and with nitrogen can put it further. Its conduction edge passes over up to as many empty levels that are spread over fewer than ten atoms.", "run_times": ["r²SCAN and HSE06 on the channel's crystal in our DFT code (8 atoms): 227 s on 16 vCPUs (AMD EPYC).", "melt, quench and vibrations of the glass with PET-MAD, 6 runs (111 atoms): 951 to 2,157 s each on 4 vCPUs (AMD EPYC, Intel Xeon).", "r²SCAN relaxation of the glass in our DFT code, 6 runs (111 atoms): 108 to 285 s each on 16 vCPUs (AMD EPYC).", "levels of the glass in our DFT code, once with HSE06 and twice with dielectric-dependent PBE0, 6 runs (111 atoms): 272 to 908 s each on 16 vCPUs (AMD EPYC, Intel Xeon).", "melt and quench of the insulator on the channel with PET-MAD, 10 runs (236 atoms): 783 to 1,520 s each on 16 vCPUs (AMD EPYC, Intel Xeon).", "r²SCAN relaxation of the stack in our DFT code, 10 runs (236 atoms): 188 to 574 s each on 16 vCPUs (AMD EPYC, Intel Xeon)."]}